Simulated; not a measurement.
{"material": "GaN with Lu on 8.33% of the cation sites, as a (0001) film at +1% biaxial strain", "series": ["GaN with 4 X on cation sites, in a cell of 48 formula units, as a film at +1% strain: the element X changes", "GaN with 4 Lu on cation sites, in a cell of 48 formula units, as a film: the strain changes", "GaN with n Lu on cation sites, in a cell of 48 formula units, as a film at +1% strain: the number n changes"], "method": "Plane-wave PAW DFT in our DFT code, with static nuclei, in a neutral periodic cell of 48 formula units, Ga44Lu4N48. Structures were searched with the learned potential PET-MAD, which also proposed the steps, and relaxed on r²SCAN+rVV10's forces at the k-point (¼, ¼, ¼). Values in r²SCAN, PBEsol and LDA are each relaxed again in that functional, on its own lattice, and HSE06's are single points on the r²SCAN+rVV10 structures. Energies, gaps and charges are taken on four k-points that include Γ, after a search for lower electronic states, which also tries spin in the main method, and in the others if the gap is narrow. A gap is between the last filled and the first empty level there, a defect's included. The smooth cutoff is centred at 570 eV, or 510 eV in HSE06. The film is a bulk cell with no surfaces, whose plane is held at this strain from the same composition's stress-free wurtzite phase (positive is tensile). Its height is free. The cations are in one fixed quasi-random arrangement. Coordinations are Hoppe's effective ones, with their weighted bond lengths. The dopants' and vacancies' sites aren't searched again in the reversed state, so it can differ in energy. Uniform reversal is a climbing elastic band on which the columns of atoms along c are held in step. The atoms are otherwise free. A barrier is its top over the starting state. That top wasn't tested for a second unstable direction, so a lower way may lie beside it. The polarisation is half the charge that a reversal moves along c, by Berry phases. Those phases, and the images' and the reversed state's energies, are at (¼, ¼, ¼). The steepest slope is the field along c at which the band's own path would run downhill throughout. Nothing is relaxed in a field, so it only estimates the intrinsic coercive field. Real films switch by nuclei and moving walls, at lower fields. The free path holds no atoms, and its barrier depends on the cell's size. It was searched with PET-MAD, on which its way between the saddles rests. The other methods have only the saddle that is highest in the main one.", "known_errors": ["The checks against measurements give mean differences, for r²SCAN+rVV10 unless another method is named. Our marks were set beforehand. A value's is in brackets, and changes between compositions or stresses have to be within 50% of their size, with 80% going the right way.", "The polarisation, against the remanent one of AlScN, AlBN, AlYN, AlGdN, GaScN and ZnMgO films: 7% off on 15 values (mark 10%); the changes are 37% off; 6 of 6 go the right way. This met our marks.", "The steepest slope of a uniform reversal's energy against its polarisation, in stress-free cells, against alloy films' coercive fields: 4.0 times as large on 9 values (mark 50%). This missed our marks. In clamped AlScN it's 6 times. Films switch by nuclei and moving walls.", "That slope's relative changes, against those of coercive fields: the changes are 39% off; 12 of 14 go the right way. This met our marks.", "Barriers have no measured values. Other dopants weren't checked, nor the effects of vacancies.", "VASP's r²SCAN+rVV10 differs by 1% on 6 barriers (of 228 meV per formula unit on average).", "In undoped crystals, on 24 barriers (of 409 meV per formula unit on average), the differences from the RPA are 3% for r²SCAN+rVV10, 4% for r²SCAN, 8% for PBEsol, 4% for LDA and 2% for HSE06.", "The free path is searched twice, the second time harder, and the lower sound one is kept. ", "Our DFT code warns that the Berry phases' mesh is coarse, but 2×2×4 k-points changed 7 polarisations by 0.2% at most.", "Another quasi-random arrangement of the dopants changed 12 uniform barriers by 4% on average, and 19 meV per formula unit at most."], "starting_state": {"r²SCAN+rVV10": {"a_A": 3.253, "c_A": 5.171, "c_over_a": 1.589, "mean_u": 0.3818, "least_and_most_buckling_of_a_column_A": [0.5, 0.65], "volume_per_cation_site_A3": 23.7, "by_element": {"Ga": {"coordination": 4.0, "bond_A": 1.96, "bader_charge_e": 1.65}, "Lu": {"coordination": 4.0, "bond_A": 2.156, "bader_charge_e": 1.97}, "N": {"coordination": 3.9, "bond_A": 1.969, "bader_charge_e": -1.68}}, "mean_stress_in_the_plane_GPa": 3.8}, "gap_eV": {"r²SCAN+rVV10": 2.25, "HSE06": 3.11}}, "uniform_reversal": {"by the layered hexagonal structure": {"motion": "Each buckled layer flattens, and buckles the other way.", "barrier_meV_per_formula_unit": {"r²SCAN+rVV10": 465.2, "r²SCAN": 462.6, "PBEsol": 441.9, "LDA": 462.7, "HSE06": 471.1}, "polarisation_uC_per_cm2": {"r²SCAN+rVV10": 124.6, "r²SCAN": 124.2, "PBEsol": 124.5, "LDA": 126.9}, "steepest_slope_as_a_field_there_and_back_MV_per_cm": {"r²SCAN+rVV10": [37.8, 37.8], "r²SCAN": [37.9, 38.0], "PBEsol": [35.8, 35.8], "LDA": [37.8, 37.9]}, "reversed_state's_energy_meV_per_formula_unit": {"r²SCAN+rVV10": 0.1, "r²SCAN": 0.1, "PBEsol": 0.0, "LDA": 0.0}, "r²SCAN+rVV10": {"anions'_mean_travel_against_the_cations_A": 1.223, "effective_charge_of_an_anion_over_that_travel_e": -3.01, "images": {"charge_switched_uC_per_cm2": [0.0, 5.4, 17.2, 35.9, 59.2, 88.8, 124.6, 160.5, 190.1, 213.5, 231.6, 243.7, 249.2], "energy_meV_per_formula_unit": [0.0, 10.7, 49.3, 138.8, 268.1, 402.4, 465.7, 402.4, 267.6, 137.5, 51.3, 11.0, 0.1], "largest_force_left_eV_per_A": 0.03}}, "top": {"r²SCAN+rVV10": {"a_A": 3.253, "c_A": 4.953, "c_over_a": 1.523, "mean_u": 0.5, "least_and_most_buckling_of_a_column_A": [-0.01, 0.0], "volume_per_cation_site_A3": 22.7, "by_element": {"Ga": {"coordination": 3.1, "bond_A": 1.869, "bader_charge_e": 1.69}, "Lu": {"coordination": 4.3, "bond_A": 2.142, "bader_charge_e": 1.96}, "N": {"coordination": 3.0, "bond_A": 1.877, "bader_charge_e": -1.71}}, "mean_stress_in_the_plane_GPa": -13.2}, "gap_eV": {"r²SCAN+rVV10": 2.09, "HSE06": 2.93}}}}, "lowest_free_path_found": {"search": "PET-MAD relaxed 10 paths, towards 1 reversed state. The one that was kept, by its r²SCAN+rVV10 top, began as the route by the layered hexagonal structure, taken by single columns. It has 19 high summits in PET-MAD, of which r²SCAN+rVV10 refined 1.", "barrier_meV_per_formula_unit": {"r²SCAN+rVV10": 102.2, "r²SCAN": 96.6, "PBEsol": 95.9, "LDA": 102.6, "HSE06": 94.0}, "r²SCAN+rVV10": {"barrier_eV_per_cell": 4.91, "barrier_over_the_lowest_uniform_one": 0.22, "columns_at_the_top": {"under a fifth of the way": 15, "on their way": 1, "over four fifths of the way": 8}}, "top": {"r²SCAN+rVV10": {"a_A": 3.253, "c_A": 5.248, "c_over_a": 1.613, "mean_u": 0.4637, "least_and_most_buckling_of_a_column_A": [-0.68, 0.68], "volume_per_cation_site_A3": 24.05, "by_element": {"Ga": {"coordination": 3.9, "bond_A": 1.951, "bader_charge_e": 1.66}, "Lu": {"coordination": 4.0, "bond_A": 2.16, "bader_charge_e": 1.97}, "N": {"coordination": 3.9, "bond_A": 1.96, "bader_charge_e": -1.69}}, "mean_stress_in_the_plane_GPa": 1.9}, "gap_eV": {"r²SCAN+rVV10": 2.06, "HSE06": 2.91}}}, "changes": {"from": "GaN with Lu on 8.33% of the cation sites, as a (0001) film at 0% biaxial strain", "the barrier to uniform reversal by the layered hexagonal structure, in meV per formula unit": {"r²SCAN+rVV10": -49.8, "r²SCAN": -45.0, "PBEsol": -47.4, "LDA": -51.6, "HSE06": -45.6, "methods_agree_on_the_sign": "yes"}, "the barrier on the lowest free path found, in meV per formula unit": {"r²SCAN+rVV10": -5.4, "r²SCAN": -4.8, "PBEsol": -5.1, "LDA": -5.6, "HSE06": -4.3, "methods_agree_on_the_sign": "yes"}, "the polarisation that reverses by the layered hexagonal structure, in μC/cm²": {"r²SCAN+rVV10": -4.1, "r²SCAN": -4.0, "PBEsol": -4.0, "LDA": -4.3, "methods_agree_on_the_sign": "yes"}}, "r²SCAN+rVV10_structure_at_the_top_by_the_layered_hexagonal_structure": {"cell_A": [[9.76, 0.0, 0.0], [0.0, 11.27, 0.0], [0.0, 0.0, 9.907]], "fractional_positions": {"Ga": "0.0021 0.0010 0.9712; 0.1673 0.2515 0.9711; 0.0025 0.1673 0.2145; 0.1642 0.4179 0.2203; 0.9922 0.0016 0.4694; 0.1590 0.2506 0.4695; 0.9996 0.1683 0.7272; 0.1625 0.4166 0.7173; 0.0012 0.4995 0.9709; 0.1668 0.7502 0.9676; 0.0035 0.6661 0.2137; 0.1642 0.9149 0.2197; 0.9904 0.4995 0.4695; 0.1572 0.7502 0.4722; 0.9988 0.6651 0.7274; 0.1617 0.9163 0.7200; 0.3321 0.9993 0.9701; 0.4990 0.2464 0.9667; 0.3302 0.1683 0.2194; 0.4981 0.4090 0.2210; 0.5066 0.2476 0.4763; 0.3293 0.1619 0.7226; 0.3322 0.5010 0.9674; 0.4985 0.7515 0.9704; 0.3297 0.6693 0.2185; 0.4978 0.9226 0.2190; 0.5060 0.7523 0.4704; 0.3303 0.6733 0.7198; 0.5021 0.9164 0.7220; 0.6669 0.9989 0.9705; 0.8337 0.2486 0.9725; 0.6667 0.1660 0.2139; 0.8356 0.4100 0.2120; 0.6745 0.0004 0.4707; 0.8332 0.2489 0.4690; 0.6716 0.1596 0.7272; 0.8383 0.4156 0.7295; 0.6680 0.4994 0.9707; 0.8355 0.7514 0.9742; 0.8373 0.9223 0.2139; 0.6740 0.4986 0.4726; 0.8361 0.7515 0.4670; 0.6721 0.6729 0.7239; 0.8372 0.9168 0.7271", "Lu": "0.3318 0.0000 0.4706; 0.5039 0.4147 0.7240; 0.3303 0.5034 0.4675; 0.6668 0.6657 0.2189", "N": "0.0028 0.0040 0.2099; 0.1658 0.2516 0.2132; 0.9977 0.1645 0.4771; 0.1459 0.4118 0.4589; 0.0003 0.0024 0.7307; 0.1671 0.2514 0.7274; 0.0004 0.1682 0.9646; 0.1689 0.4177 0.9794; 0.9971 0.5009 0.2098; 0.1656 0.7490 0.2112; 0.9972 0.6623 0.4768; 0.1453 0.9110 0.4643; 0.0010 0.4991 0.7307; 0.1628 0.7523 0.7288; 0.9993 0.6665 0.9642; 0.1680 0.9166 0.9755; 0.3301 0.0024 0.2298; 0.4976 0.2455 0.2127; 0.3319 0.1856 0.4718; 0.5166 0.4109 0.4839; 0.3299 0.9953 0.7110; 0.5015 0.2291 0.7296; 0.3313 0.1643 0.9701; 0.4976 0.4159 0.9601; 0.3359 0.5006 0.2292; 0.4848 0.7606 0.2126; 0.3322 0.6889 0.4718; 0.5193 0.9130 0.4786; 0.3187 0.5086 0.7071; 0.5021 0.7489 0.7280; 0.3333 0.6656 0.9672; 0.4980 0.9184 0.9624; 0.6667 0.9992 0.2102; 0.8360 0.2452 0.2226; 0.6691 0.1637 0.4638; 0.8325 0.4133 0.4698; 0.6709 0.9959 0.7313; 0.8317 0.2499 0.7189; 0.6680 0.1664 0.9772; 0.8347 0.4143 0.9717; 0.6655 0.4808 0.2095; 0.8502 0.7595 0.2252; 0.6690 0.6640 0.4618; 0.8336 0.9161 0.4692; 0.6854 0.5110 0.7332; 0.8367 0.7532 0.7160; 0.6678 0.6685 0.9806; 0.8350 0.9168 0.9719"}}, "run_times": ["one route's r²SCAN+rVV10 relaxations and elastic bands in our DFT code, with starts and steps from PET-MAD (96 atoms): 2,174 s on 8 vCPUs (Intel Xeon).", "a search for paths with PET-MAD, and its r²SCAN+rVV10 saddles in our DFT code, 2 runs (96 atoms): 1,917 to 4,642 s each on 16 vCPUs (AMD EPYC, Intel Xeon).", "r²SCAN+rVV10 single points in our DFT code, with a search for lower electronic states and Bader charges (96 atoms): 380 s on 8 vCPUs (Intel Xeon).", "the phases, bands and saddle relaxed again in r²SCAN, in our DFT code, with steps from PET-MAD (96 atoms): 706 s on 8 vCPUs (Intel Xeon).", "r²SCAN single points in our DFT code, with a search for lower electronic states (96 atoms): 152 s on 8 vCPUs (Intel Xeon).", "the phases, bands and saddle relaxed again in PBEsol, in our DFT code, with steps from PET-MAD (96 atoms): 675 s on 8 vCPUs (Intel Xeon).", "PBEsol single points in our DFT code, with a search for lower electronic states (96 atoms): 114 s on 8 vCPUs (Intel Xeon).", "the phases, bands and saddle relaxed again in LDA, in our DFT code, with steps from PET-MAD (96 atoms): 431 s on 8 vCPUs (AMD EPYC).", "LDA single points in our DFT code, with a search for lower electronic states (96 atoms): 192 s on 8 vCPUs (Intel Xeon).", "HSE06 single points in our DFT code, with a search for lower electronic states (96 atoms): 1,479 s on 16 vCPUs (Intel Xeon 6975P-C).", "r²SCAN+rVV10 single points in our DFT code, with a search for lower electronic states and Berry phases (96 atoms): 201 s on 8 vCPUs (Intel Xeon).", "r²SCAN single points in our DFT code, with a search for lower electronic states and Berry phases (96 atoms): 826 s on 8 vCPUs (Intel Xeon).", "PBEsol single points in our DFT code, with a search for lower electronic states and Berry phases (96 atoms): 252 s on 8 vCPUs (Intel Xeon).", "LDA single points in our DFT code, with a search for lower electronic states and Berry phases (96 atoms): 190 s on 8 vCPUs (AMD EPYC)."]}